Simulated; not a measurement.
{"formula": "TlAg2InTe4", "space_group": "I-4", "property": "relaxed structure and formation energy", "method": {"name": "r²SCAN+rVV10", "program": "dft"}, "notes": ["A learned potential took the relaxation's first steps, and DFT finished it. No distortion of lower symmetry was looked for, except any that an order of spins or orbitals brings, so the crystal may be unstable against one.", "The hull is built from a list of measured and predicted phases of these elements, in the same method. Most of those were relaxed by a learned potential and then loosely by DFT, which in a few left the potential's cell as it was.", "In our tests the cohesive energies of 22 transition metals missed by 0.4 eV per atom on average, and a compound carries its elements' errors in proportion.", "Without spin–orbit coupling, which lowers free atoms of Tl, Pb, Bi and Po, the cohesive energy is too high.", "A label such as Ag1 counts that element's sites, in the structure's order.", "The formation energy is relative to hcp Tl, fcc Ag, fcc In and trigonal Te.", "Our list of phases has no other structure of this formula, so none was compared.", "r²SCAN+rVV10 puts Cu's and Ag's filled d levels too high, so such a compound's gap is typically 0.6 to 1.1 eV too narrow, and can close."], "caution": "Some of these results are doubtful; see the notes after them.", "values": {"formation_energy_eV_per_atom": -0.22, "energy_above_hull_meV_per_atom": 48, "cohesive_energy_eV_per_atom": 2.89, "band_gap_eV": 0.06, "gap_is_direct": true, "least_direct_gap_eV": 0.06, "density_g_per_cm3": 6.38, "volume_Å3_per_atom": 34.0, "magnetic_order": "none", "formation_energy_with_spin_orbit_eV_per_atom": -0.216, "band_gap_with_spin_orbit_eV": 0.0, "states_at_fermi_level_with_spin_orbit_per_eV_per_atom": 0.009, "dimensions_of_bonding": 3, "is_polar": false, "nearest_neighbours_Å": {"Ag–Te": 2.77, "In–Te": 2.81, "Tl–Te": 2.88}, "neighbours": {"Tl": "4 Te at 2.88 Å [TlTe₄ tetrahedron]", "Ag1": "4 Te at 2.77 Å [AgTe₄ tetrahedron]", "Ag2": "4 Te at 2.77 Å [AgTe₄ tetrahedron]", "In": "4 Te at 2.81 Å [InTe₄ tetrahedron]", "Te": "2 Ag at 2.77 Å, 1 In at 2.81 Å and 1 Tl at 2.88 Å"}, "lowest_mixture_of_other_formulas": [{"formula": "TlInTe2", "space_group": "I4/mcm", "share_of_atoms": 0.5, "formation_energy_eV_per_atom": -0.476, "structure_is_from": "the Materials Project"}, {"formula": "Ag2Te", "space_group": "P2_1/c", "share_of_atoms": 0.375, "formation_energy_eV_per_atom": -0.081, "structure_is_from": "the Materials Project"}, {"formula": "Te", "share_of_atoms": 0.125}], "energy_above_that_mixture_meV_per_atom": 48}, "structure": {"cell": {"a": 6.491, "c": 12.912}, "sites": [["Tl", "2a", 0, 0, 0], ["Ag", "2b", 0, 0, 0.5], ["Ag", "2c", 0, 0.5, 0.25], ["In", "2d", 0, 0.5, 0.75], ["Te", "8g", 0.2402, 0.245, 0.3727]], "relaxed_in": "r²SCAN+rVV10", "before_relaxation": {"source": "a calculated one from the Open Quantum Materials Database", "space_group": "I-4", "cell": {"a": 6.593, "c": 12.904}, "sites": [["Tl", "2a", 0, 0, 0], ["Ag", "2b", 0, 0, 0.5], ["Ag", "2c", 0, 0.5, 0.25], ["In", "2d", 0, 0.5, 0.75], ["Te", "8g", 0.2393, 0.2445, 0.3725]]}}, "notes_on_the_results": {"notes": ["The values with spin–orbit coupling rest on a further run, with no atom moved. All the others leave it out. The states at the Fermi level that it has with the coupling are averaged over about 0.1 eV, and the mesh of k-points doesn't resolve so few.", "With a gap as narrow as this crystal's, r²SCAN+rVV10 can put the wrong valley lowest, as it does in Ge.", "Through its 4 Te, Tl shares corners with 8 Ag and 4 In. Through its 4 Te, each Ag shares corners with 4 Tl, 4 Ag (Ag–Te–Ag 111°) and 4 In. Through its 4 Te, In shares corners with 4 Tl and 8 Ag.", "No lower state came from starting with parallel spins.", "The band gap is direct, at Γ.", "With spin–orbit coupling any gap is at most 0.03 eV."], "on_the_method": {"known_error": "On compounds with a large volume per atom in our tests, it missed measured formation enthalpies by 0.06 eV per atom and volumes by 1.7% on average. Its competing phases and elements may have used any of our builds. Put on one zero, their energies agreed within 0.13 meV per atom in nine of ten, but about one magnetic run in fifty ended in another state."}}, "run_times": {"relaxation_and_ground_state": ["The learned potential PET-MAD, first guess at the structure, which DFT may not use (8 atoms): 10 s on 4 vCPUs (Intel Xeon).", "r²SCAN+rVV10 single point, 5 runs (8 atoms): from 23 s to 42 s (both of those: 128 k-points, spin-polarised, light settings) on 4 vCPUs (Intel Xeon), summing to 2.5 min.", "r²SCAN+rVV10 single point (8 atoms, 432 k-points): 18 s on 16 vCPUs (Intel Xeon).", "r²SCAN+rVV10 relaxation (8 atoms, 128 k-points, 5 steps): 13 s on 16 vCPUs (Intel Xeon).", "r²SCAN+rVV10 single point with band energies (8 atoms, 200 k-points, bands at 126 k-points): 30 s on 16 vCPUs (Intel Xeon).", "r²SCAN+rVV10 single point with band energies, 3 runs (8 atoms, 200 k-points, bands at 3 k-points): 29 to 31 s each on 4 vCPUs (Intel Xeon), summing to 91 s.", "r²SCAN+rVV10+SOC single point with band energies (8 atoms, 5×5×5 k-mesh, bands at 9 k-points): 36 s on 16 vCPUs (Intel Xeon).", "r²SCAN+rVV10+SOC single point with density of states (8 atoms, 75 k-points, 600-point k-mesh for the density of states): 2.9 min on 16 vCPUs (Intel Xeon).", "Together these used 90 vCPU-minutes."]}}